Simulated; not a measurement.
{"formula": "TiCoZn2", "space_group": "Pmmn", "property": "magnetic moments under pressure", "method": {"name": "r²SCAN, from cells of slightly less and more volume with the shape and atoms relaxed, at 0 K", "program": "dft", "known_error": "In our tests of r²SCAN on three strongly magnetic metals, the net moment's fall with pressure was within 12% of the measured one in two of them, but three times too small in YFe₂, and in 29 crystals whose d ln m/d ln V was 1 or more, another meta-GGA found no magnetic order in half, and typically differed by a factor of two in the rest."}, "notes": ["The remaining notes are on the crystal's structure and ground state.", "r²SCAN puts the magnetic metals Cr, Fe and Co too low in energy beside many of their compounds, so one that has been made can seem unstable, most of all where that element is among its competing phases.", "r²SCAN can give a metal moments that are too large, or that the real one lacks, and can choose the wrong order."], "values": {"log_moment_slope_with_log_volume": 3.28, "hydrostatic_bulk_modulus_GPa": 128}, "structure": {"origin_choice": 2, "cell": {"a": 4.247, "b": 5.413, "c": 4.631}, "sites": [["Ti", "2a", 0.25, 0.25, 0.1228], ["Co", "2b", 0.25, 0.75, 0.1618], ["Zn", "4e", 0.25, 0.5057, 0.6481]], "relaxed_in": "r²SCAN", "starting_structure": "a guess, made by putting other elements into a known structure and scaling its cell"}, "ground_state": {"method": "r²SCAN", "program": "dft", "energy_above_hull_meV_per_atom": 56, "magnetic_order": "antiferromagnetic"}, "notes_on_the_results": {"notes": ["With 2% less and more volume (steps of 0.02 in ln V), and the shape and atoms relaxed, in the same magnetic order, the pressure changes by +2.68 and −2.45 GPa, which is a bulk modulus of 128 GPa. Each 1% of volume changes a by 0.28%, b by 0.37% and c by 0.35%.", "The integral of the spin density's size, which is 0.53 μB per atom, changes by −6.70% when squeezed and by +6.40% when stretched, so d ln m/d ln V is 3.28."]}, "run_times": {"this_property": ["r²SCAN relaxation in a fixed cell, 6 runs (16 atoms, 432 k-points, spin-polarised): from 21 s (2 steps) to 73 s (3 steps) on 16 vCPUs, summing to 4.9 min."]}}